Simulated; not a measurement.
{"formula": "AgI2Br4", "space_group": "P1", "property": "Bader charges", "method": {"name": "r²SCAN+rVV10, with Bader's analysis of the density", "program": "our DFT code", "known_error": "In our tests on over 100 crystals, our DFT code's and VASP's mean charges of an element differed by 0.01 e in the median, and by about 0.3 e at most, in perchlorates, where our DFT code's match a calculation with all the electrons."}, "notes": ["Sites are numbered by element in the order of the structure's list, and are given only where an element's atoms differ by 0.05 e or more.", "A Bader charge is not an oxidation state: in a salt it's usually smaller, and in an alloy it also counts how the atoms share the space.", "Our own script averages the atoms' charges, and gives any maximum of the density on a bond between two like atoms of a non-metal or metalloid to those atoms.", "Electrons between the atoms, as in an electride, count as an atom's unless the density has a maximum there.", "The values leave out spin–orbit coupling."], "caution": "The crystal's structure or ground state is in some doubt; see the notes after the results.", "structure": {"cell": {"a": 5.663, "b": 6.835, "c": 7.238, "alpha": 69.93, "beta": 64.8, "gamma": 97.19}, "sites": [["Ag", "1a", 0, 0, 0], ["I", "1a", 0.579, 0.4361, 0.6573], ["I", "1a", 0.9009, 0.1038, 0.3661], ["Br", "1a", 0.0778, 0.9281, 0.641], ["Br", "1a", 0.2808, 0.7426, 1.0073], ["Br", "1a", 0.4311, 0.5869, 0.361], ["Br", "1a", 0.7275, 0.2718, 1.0305]], "relaxed_in": "r²SCAN+rVV10", "starting_structure": "a calculated one from the Alexandria database"}, "values": {"mean_charges_e": {"Ag": 0.56, "I": 0.26, "Br": -0.27}, "charges_of_unlike_sites_e": {"I1": 0.19, "I2": 0.32, "Br1": -0.2, "Br2": -0.37, "Br3": -0.17, "Br4": -0.34}, "mean_basin_volumes_Å3": {"Ag": 19.7, "I": 36.8, "Br": 33.1}}, "ground_state": {"method": "r²SCAN+rVV10", "program": "our DFT code", "energy_above_hull_meV_per_atom": 59, "magnetic_order": "none"}, "notes_on_the_results": {"notes": ["The remaining notes are on the crystal's structure and ground state.", "The crystal's relaxation moved far from the starting structure.", "By the formula's charges, there are holes on its Ag or its anions, which r²SCAN+rVV10 may spread too far. So the real crystal may have moments or a gap, as most other salts with such holes do in our calculations."]}, "run_times": {"this_property": ["Our DFT code, r²SCAN+rVV10 single point with Bader charges (7 atoms, 432 k-points): 28 s on 16 vCPUs (Intel Xeon)."]}}